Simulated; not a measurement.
{"formula": "Na3MnIn3O8", "space_group": "R-3m", "property": "refractive index and optical absorption", "method": {"name": "r²SCAN+U by independent particles, moved to HSE06's gap, without excitons, local fields, phonons or spin–orbit coupling", "program": "dft", "known_error": "We have no test on magnets, and in our tests on 54 other crystals with direct gaps over 1.2 eV, it missed the refractive index measured below the gap by 3% on average."}, "notes": ["In a magnet one shift for all transitions is crude, and those within an ion's own shell, which colour many such crystals, are missing.", "Spin–orbit coupling, which is left out, may change the gap and this spectrum.", "The onsets share the error of HSE06's gap. In our tests on 44 magnetic insulators of 3d metals, HSE06 missed the measured gap, mostly an edge of absorption, by 0.7 eV on average, and was usually too wide.", "The remaining notes are on the crystal's structure and ground state.", "In our tests on oxides, the gap in r²SCAN with a U missed measured ones by 0.5 eV on average, and was about as often too wide as too narrow.", "r²SCAN+U can choose the wrong magnetic order, or give one to a crystal that really has none."], "caution": "Some of these results are doubtful; see the notes after them.", "structure": {"cell": {"a": 6.327, "c": 16.351}, "sites": [["Na", "9d", 0.5, 0, 0.5], ["Mn", "3a", 0, 0, 0], ["In", "9e", 0.5, 0, 0], ["O", "6c", 0, 0, 0.2627], ["O", "18h", 0.149, 0.851, 0.0652]], "relaxed_in": "r²SCAN+U (U = 1.7 eV on Mn)", "starting_structure": "a calculated one from the Alexandria database"}, "values": {"refractive_index_at_long_wavelengths": 1.93, "electronic_permittivity": 3.73, "refractive_index_at_589_nm": 1.99, "refractive_index_at_589_nm_by_polarisation": {"across c": 2.05, "along c": 1.88}, "birefringence_at_long_wavelengths": 0.149, "birefringence_at_589_nm": 0.171, "abbe_number": 21, "onset_of_direct_absorption_at_1_per_μm_eV": 4.05, "onset_above_band_gap_eV": 0.33, "onset_of_direct_absorption_at_10_per_μm_eV": 4.26, "direct_absorption_at_589_nm_per_μm": 0, "efficiency_of_an_ideal_solar_cell_0.5_μm_thick_by_direct_absorption_percent": 0.0}, "ground_state": {"method": "r²SCAN+U", "program": "dft", "energy_above_hull_meV_per_atom": 20, "magnetic_order": "antiferromagnetic"}, "notes_on_the_results": {"notes": ["Every transition is moved up by 1.14 eV, which makes the least direct gap 3.82 eV, as in HSE06. The band gap in HSE06 is 3.72 eV, and without phonons nothing is absorbed between the two.", "The transition across r²SCAN+U's least direct gap is forbidden or nearly so: its Kane energy 2|p|²/m is under 0.01 eV. The first transition at that point whose mean Kane energy is 1 eV or more lies 1.10 eV higher.", "Some polarisation reaches 1 per μm at 4.02 eV, and at 4.16 eV all of them do, a spread of 0.14 eV. By axis, it is first reached at 4.04 eV across c and 4.13 eV along c.", "Up to 11 eV, the mean ε₂, smoothed by 0.1 eV, has peaks of 4.2 at 6.3 eV, 3.0 at 7.7 eV and 2.6 at 9.6 eV.", "The order of its spins splits polarisations that the given structure makes alike, so the spread of the onsets is unsure, and the birefringence may owe something to that order."]}, "run_times": {"this_property": ["HSE06 single point with band energies (30 atoms, 24 k-points, bands at 6 k-points, spin-polarised): 2.2 min on 16 vCPUs (Intel Xeon).", "r²SCAN+U single point with independent-particle optics (30 atoms, 108 k-points, 223 bands, k·p interpolation between the k-points, spin-polarised): 4.6 min on 16 vCPUs (Intel Xeon).", "r²SCAN+U single point with independent-particle optics (30 atoms, 108 k-points, 1 k-point for the optics, 56 empty bands, spin-polarised): 86 s on 16 vCPUs (Intel Xeon).", "Together these used 2.2 vCPU-hours."]}}